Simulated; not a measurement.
{"formula": "BaMnO3", "space_group": "P6_3cm", "property": "refractive index and optical absorption", "method": {"name": "r²SCAN+U by independent particles, moved to HSE06's gap, without excitons, local fields, phonons or spin–orbit coupling", "program": "dft", "known_error": "We have no test on magnets, and in our tests on 54 other crystals with direct gaps over 1.2 eV, it missed the refractive index measured below the gap by 3% on average."}, "notes": ["In a magnet one shift for all transitions is crude, and those within an ion's own shell, which colour many such crystals, are missing.", "The onsets share the error of HSE06's gap. In our tests on 44 magnetic insulators of 3d metals, HSE06 missed the measured gap, mostly an edge of absorption, by 0.7 eV on average, and was usually too wide.", "The remaining notes are on the crystal's structure and ground state.", "In our tests on oxides, the gap in r²SCAN with a U missed measured ones by 0.5 eV on average, and was about as often too wide as too narrow.", "r²SCAN+U can choose the wrong magnetic order, or give one to a crystal that really has none."], "values": {"refractive_index_at_long_wavelengths": 2.16, "electronic_permittivity": 4.66, "refractive_index_at_589_nm": 2.24, "refractive_index_at_589_nm_by_polarisation": {"across c": 2.14, "along c": 2.42}, "birefringence_at_long_wavelengths": 0.235, "birefringence_at_589_nm": 0.279, "abbe_number": 20, "onset_of_direct_absorption_at_1_per_μm_eV": 4.25, "onset_above_band_gap_eV": 0.23, "onset_of_direct_absorption_at_10_per_μm_eV": 4.48, "direct_absorption_at_589_nm_per_μm": 0, "efficiency_of_an_ideal_solar_cell_0.5_μm_thick_by_direct_absorption_percent": 0.0}, "structure": {"cell": {"a": 9.906, "c": 4.868}, "sites": [["Ba", "6c", 0.3338, 0, 0], ["Mn", "2a", 0, 0, 0.1899], ["Mn", "4b", "1/3", "2/3", 0.2934], ["O", "6c", 0.1477, 0, 0.4378], ["O", "12d", 0.1856, 0.5188, 0.545]], "relaxed_in": "r²SCAN+U (U = 1.7 eV on Mn)", "starting_structure": "a calculated one from the Alexandria database"}, "ground_state": {"method": "r²SCAN+U", "program": "dft", "energy_above_hull_meV_per_atom": 0, "magnetic_order": "antiferromagnetic"}, "notes_on_the_results": {"notes": ["Every transition is moved up by 1.14 eV, which makes the least direct gap 4.01 eV, as in HSE06. That is also its band gap.", "The transition across r²SCAN+U's least direct gap, at Γ, is forbidden or nearly so: its Kane energy 2|p|²/m is under 0.01 eV. The first transition at that point whose mean Kane energy is 1 eV or more lies 1.53 eV higher.", "The polarisations' onsets lie close together: their spread, from where one reaches 1 per μm to where all do, is 0.06 eV.", "Up to 11 eV, the mean ε₂, smoothed by 0.1 eV, has peaks of 7.5 at 5.0 eV, 7.2 at 6.4 eV and 5.2 at 7.3 eV."]}, "run_times": {"this_property": ["HSE06 single point with band energies (30 atoms, 45 k-points, bands at 4 k-points, spin-polarised): 5.6 min on 32 vCPUs (AMD EPYC).", "r²SCAN+U single point with independent-particle optics (30 atoms, 128 k-points, 278 bands, k·p interpolation between the k-points, spin-polarised): 4.4 min on 16 vCPUs (Intel Xeon).", "r²SCAN+U single point with independent-particle optics (30 atoms, 128 k-points, 1 k-point for the optics, 107 empty bands, spin-polarised): 2.5 min on 16 vCPUs (Intel Xeon).", "Together these used 4.8 vCPU-hours."]}}